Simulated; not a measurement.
{"formula": "Ti2NiGa", "space_group": "P4/mmm", "property": "a calculation that gave no result", "of": {"calculation": "magnetocrystalline anisotropy", "settings": {"functional": "r2SCAN", "self-consistent": false}}, "method": {"name": "magnetocrystalline anisotropy, for the crystal as relaxed in r²SCAN", "program": "dft"}, "notes": ["The remaining notes are on the crystal's structure and ground state.", "r²SCAN can give a metal moments that are too large, or that the real one lacks, and can choose the wrong order."], "caution": "The crystal's structure or ground state is in some doubt; see the notes after the results.", "structure": {"cell": {"a": 2.756, "c": 7.598}, "sites": [["Ti", "2g", 0, 0, 0.2297], ["Ni", "1c", 0.5, 0.5, 0], ["Ga", "1d", 0.5, 0.5, 0.5]], "relaxed_in": "r²SCAN", "starting_structure": "a calculated one from the Alexandria database"}, "ground_state": {"method": "r²SCAN", "program": "dft", "energy_above_hull_meV_per_atom": 78, "magnetic_order": "ferrimagnetic", "kind_of_order_is_decided_in_this_method": false}, "notes_on_the_results": {"notes": ["The anisotropy is not settled, since the spins' response to spin–orbit coupling could not be solved.", "The remaining notes are on the crystal's structure and ground state.", "The magnetic order is undecided, since most of the net moment is that of Ni spins, alone or in chains or layers, on which the other spins' couplings largely cancel, and no order was obtained that differs only in that these alternate."]}, "run_times": {"this_calculation": ["r²SCAN single point with force-theorem magnetic anisotropy, stopped by an error (4 atoms, 980 k-points, spin-polarised): 17 s on 16 vCPUs (AMD EPYC)."]}}